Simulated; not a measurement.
{"material": "amorphous SiO₂/largely crystalline HfO₂ with an oxide layer of 75% B and 25% Ag", "family": "dipole layers between amorphous silica and largely crystalline hafnia", "design": {"dopant": "Ag", "codopant": "B", "share": 75}, "added_cations_1e14_per_cm2": {"Ag": 1.81, "B": 5.44}, "method": "Learned potentials made this structure. NEP89 quenched the two films, and PET-MAD relaxed them, and then, with every mass set to 25 u, melted the middle of the stack at 5000 K, held it at 3200 K for 4.5 ps, cooled it to 1400 K in 9 ps and then to 100 K, and relaxed it. r²SCAN at 500 eV (PAW, Γ point, dipole correction) then relaxed it for up to 12 steps, towards 0.12 eV/Å. Atoms tagged 0 stayed where the potentials put them, and those tagged 2 moved as one body. The undoped stacks' and crystalline oxides' values were calculated beforehand in the DFT code, with the same PAW files. A threshold shift is the vacuum step of a blank, which is the same stack with a layer of HfO₂, less this stack's.", "check_against_measurements": "This method missed its check: for six elements, differences between mean shifts were 0.32 V off, where 0.25 was allowed and predicting no change gives 0.44. That supports a large change's direction, and not its size. The other quantities are unchecked. No measured shift was compared for Ag. No measured shift was compared for B.", "limits": "There is no silicon channel, gate metal or fixed charge, and the layer was put at the interface by hand. The potentials have no explicit long-range electrostatics. PET-MAD's energies favour large dipoles more than r²SCAN's do, so it probably exaggerates differences between layers. The slab's free faces can set its gap. The melt's height is fixed by an assumed volume for each oxide, which the added thickness mostly repeats.", "note": "This is one small glass. Its step scatters from glass to glass by 0.6 to 1.2 V, depending on the layer, so only the mean of many is a prediction. A state's shares are as the DFT code divides it among the atoms, and another division would give other shares.", "zero_of_the_shifts": "The blank only adds HfO₂ to HfO₂, which should shift nothing, yet its vacuum step lies 0.26 ± 0.05 V from that of the stack with no layer, for an unknown cause. So the zero of these shifts is unsure by about that much, and those from the blank were mostly more negative than the measured ones.", "threshold_shift_of_all_cells_V": {"mean": -0.613, "standard_error": 0.095, "cells": 127, "mean_from_the_stack_with_no_layer": -0.352}, "r2SCAN": {"vacuum_step_hafnia_less_silica_eV": 1.062, "slab_gap_eV": 2.387, "highest_filled_state_shares": {"O": 0.95, "Si": 0.0, "Hf": 0.04, "Ag": 0.0, "B": 0.0}, "lowest_empty_state_shares": {"O": 0.47, "Si": 0.09, "Hf": 0.0, "Ag": 0.43, "B": 0.01}, "threshold_shift_V": -2.48, "largest_force_left_eV_per_angstrom": 0.192, "dopants": {"Ag": {"effective_coordination_number": 4.31, "oxygen_bond_angstrom": 2.428, "share_of_its_oxygens_on_Si": 0.9, "share_of_its_oxygens_on_Hf": 0.2}, "B": {"effective_coordination_number": 2.96, "oxygen_bond_angstrom": 1.368, "share_of_its_oxygens_on_Si": 0.62, "share_of_its_oxygens_on_Hf": 0.25}}, "Si_O_Si_bridges": 40, "oxygens_on_one_Si": 16, "O_O_bonds": 0}, "structure_from_the_learned_potentials": {"cell_angstrom": [10.5, 10.5, 29.0], "elements": "O O O O O O Si O O O O O Si Si O O Si O O Si O O Si Si O O O Si O Si Si O O O O O Si O O O Si O O Si Si Si O Si Si Si Si Si O O Si Si O O O O O Si O O Si O O O O O O O Hf O Hf Hf O Hf Hf Hf O Hf O O O O O O O Hf Hf O Hf Hf O O O O Hf O O O Hf O O O O Hf O O O O O Hf O O O Hf Hf Hf O Hf O O O Hf Hf O O O O O O O O O O Hf Hf O O O Hf O O O O Ag O O B B O B O B B O Ag O O B", "tags": "110111010000111101000011111101010110011010100010111110011111100110000001211121212222122121212111212211212112111221112111122221221122122221211122111111111111111111", "positions_angstrom": [[8.799, 3.593, 11.401], [1.511, 0.531, 15.889], [5.738, 10.232, 6.518], [1.469, 4.017, 13.453], [1.954, 5.208, 11.218], [4.512, 1.886, 10.554], [6.43, 6.566, 7.746], [9.894, 5.742, 11.306], [1.25, 0.537, 7.631], [0.655, 1.933, 5.511], [3.642, 8.702, 6.956], [6.142, 5.999, 9.268], [2.657, 4.855, 12.67], [4.782, 6.172, 10.081], [10.055, 1.375, 9.343], [5.871, 6.572, 16.43], [0.728, 7.141, 8.147], [2.177, 1.931, 9.709], [9.621, 7.134, 5.601], [8.644, 1.46, 8.486], [10.139, 5.967, 7.905], [3.02, 0.403, 5.838], [4.778, 3.364, 11.17], [9.412, 0.361, 12.708], [6.336, 9.823, 15.245], [8.343, 1.05, 11.635], [6.49, 8.24, 13.032], [8.623, 5.098, 12.009], [0.461, 9.756, 5.406], [6.273, 6.723, 12.567], [0.999, 1.764, 8.668], [4.39, 4.564, 10.128], [2.16, 6.698, 7.495], [0.938, 7.249, 9.752], [6.342, 3.132, 11.613], [4.944, 6.432, 7.032], [1.363, 0.512, 6.015], [7.649, 2.337, 9.431], [8.537, 9.821, 13.544], [7.773, 0.113, 8.26], [3.457, 0.886, 9.875], [8.379, 9.39, 6.089], [6.221, 5.643, 13.797], [7.14, 9.61, 7.146], [4.124, 10.233, 6.896], [3.674, 7.267, 7.667], [2.6, 3.338, 15.434], [10.28, 2.947, 6.496], [0.816, 6.39, 11.101], [7.271, 9.03, 14.255], [2.024, 10.14, 12.447], [7.718, 2.44, 11.043], [8.484, 4.837, 13.62], [0.056, 8.493, 7.552], [9.87, 8.713, 6.099], [7.42, 6.994, 16.356], [0.366, 10.259, 12.132], [0.992, 7.309, 12.409], [3.89, 3.819, 12.474], [7.451, 6.117, 11.613], [9.967, 1.639, 13.559], [9.252, 5.818, 6.548], [8.962, 2.128, 7.034], [4.959, 6.681, 11.599], [7.275, 2.63, 16.146], [9.746, 4.379, 5.905], [3.961, 7.389, 9.262], [6.796, 8.162, 7.81], [7.65, 5.815, 6.954], [4.055, 0.388, 8.389], [0.745, 3.134, 7.811], [2.853, 10.366, 11.006], [5.324, 6.82, 22.064], [8.865, 4.313, 19.881], [5.213, 0.138, 16.769], [8.912, 5.812, 18.465], [5.323, 2.936, 23.538], [6.928, 8.779, 19.311], [3.573, 4.232, 23.168], [1.586, 0.634, 17.907], [1.824, 2.937, 23.54], [7.075, 9.483, 23.165], [0.074, 0.454, 21.779], [7.074, 2.983, 21.583], [0.097, 7.152, 17.999], [5.326, 8.188, 23.535], [5.323, 0.129, 23.59], [7.674, 7.71, 17.824], [3.572, 2.982, 21.583], [1.664, 5.854, 18.273], [3.574, 9.483, 23.165], [8.786, 1.832, 19.974], [7.071, 4.232, 23.167], [0.137, 3.237, 19.493], [7.065, 10.382, 17.917], [0.011, 4.642, 18.02], [3.574, 0.455, 21.776], [2.022, 4.238, 19.452], [8.822, 6.819, 22.065], [0.077, 8.233, 21.579], [1.956, 9.53, 19.161], [8.519, 5.807, 16.414], [0.074, 9.48, 23.166], [1.804, 1.751, 19.891], [3.575, 5.705, 21.778], [3.548, 1.338, 17.88], [7.005, 5.117, 18.427], [1.823, 6.819, 22.063], [0.038, 1.939, 17.965], [2.928, 6.317, 13.365], [3.426, 6.956, 18.043], [8.824, 8.188, 23.536], [8.823, 0.129, 23.594], [7.0, 3.377, 19.544], [4.962, 9.406, 18.584], [5.887, 1.862, 16.132], [0.075, 2.98, 21.585], [8.83, 0.694, 18.343], [10.495, 8.536, 19.436], [3.657, 2.777, 19.356], [10.344, 9.925, 17.906], [5.325, 1.569, 22.065], [3.575, 8.232, 21.581], [1.823, 5.378, 23.59], [5.323, 5.379, 23.592], [5.11, 5.763, 18.127], [1.824, 1.569, 22.067], [8.825, 2.938, 23.54], [5.059, 4.266, 19.536], [3.709, 10.32, 15.501], [8.82, 5.378, 23.594], [7.072, 5.705, 21.778], [1.751, 7.088, 19.983], [7.077, 8.233, 21.58], [1.823, 8.187, 23.534], [7.076, 0.457, 21.777], [1.825, 0.128, 23.593], [3.532, 8.326, 19.481], [0.073, 4.233, 23.169], [8.711, 9.671, 19.762], [5.424, 1.848, 19.952], [8.913, 7.129, 19.998], [8.826, 1.57, 22.068], [0.071, 5.705, 21.78], [8.609, 1.918, 15.472], [2.026, 5.47, 16.245], [2.371, 0.657, 13.648], [0.607, 2.711, 11.587], [2.666, 8.734, 13.04], [7.706, 2.618, 17.726], [7.222, 4.818, 14.265], [2.849, 4.382, 16.31], [3.774, 4.293, 17.324], [2.236, 7.461, 12.978], [7.977, 7.84, 15.095], [9.753, 2.211, 14.79], [1.437, 3.43, 14.722], [0.223, 3.068, 15.234], [10.444, 5.833, 15.354], [5.401, 7.162, 19.816], [6.979, 3.967, 15.274], [2.548, 0.323, 15.05]]}, "structure_after_r2SCAN": {"cell_angstrom": [10.5, 10.5, 29.0], "elements": "O O O O O O Si O O O O O Si Si O O Si O O Si O O Si Si O O O Si O Si Si O O O O O Si O O O Si O O Si Si Si O Si Si Si Si Si O O Si Si O O O O O Si O O Si O O O O O O O Hf O Hf Hf O Hf Hf Hf O Hf O O O O O O O Hf Hf O Hf Hf O O O O Hf O O O Hf O O O O Hf O O O O O Hf O O O Hf Hf Hf O Hf O O O Hf Hf O O O O O O O O O O Hf Hf O O O Hf O O O O Ag O O B B O B O B B O Ag O O B", "tags": "110111010000111101000011111101010110011010100010111110011111100110000001211121212222122121212111212211212112111221112111122221221122122221211122111111111111111111", "positions_angstrom": [[8.786, 4.148, 10.96], [1.824, 1.182, 15.838], [5.738, 10.232, 6.518], [1.705, 4.369, 13.549], [2.158, 5.44, 11.282], [4.545, 2.076, 10.518], [6.43, 6.566, 7.746], [10.196, 5.997, 11.739], [1.25, 0.537, 7.631], [0.655, 1.933, 5.511], [3.642, 8.702, 6.956], [6.142, 5.999, 9.268], [2.892, 5.143, 12.746], [4.832, 6.28, 10.126], [10.058, 1.349, 9.311], [6.194, 7.144, 16.364], [0.728, 7.141, 8.147], [2.195, 1.958, 9.678], [9.621, 7.134, 5.601], [8.644, 1.46, 8.486], [10.139, 5.967, 7.905], [3.02, 0.403, 5.838], [4.866, 3.512, 11.209], [9.689, 0.811, 12.751], [6.573, 10.325, 15.174], [8.718, 1.624, 11.666], [6.595, 8.712, 12.939], [8.718, 5.461, 11.928], [0.461, 9.756, 5.406], [6.456, 7.173, 12.506], [0.999, 1.764, 8.668], [4.4, 4.702, 10.196], [2.16, 6.698, 7.495], [0.914, 7.281, 9.726], [6.448, 3.322, 11.562], [4.944, 6.432, 7.032], [1.363, 0.512, 6.015], [7.679, 2.397, 9.389], [8.686, 10.283, 13.422], [7.773, 0.113, 8.26], [3.528, 0.998, 9.878], [8.379, 9.39, 6.089], [6.388, 6.104, 13.726], [7.14, 9.61, 7.146], [4.124, 10.233, 6.896], [3.674, 7.267, 7.667], [2.759, 3.876, 15.61], [10.28, 2.947, 6.496], [1.029, 6.621, 11.173], [7.432, 9.498, 14.158], [2.273, 10.452, 12.55], [7.869, 2.805, 10.942], [8.448, 4.933, 13.435], [0.056, 8.493, 7.552], [9.87, 8.713, 6.099], [7.744, 7.533, 16.265], [0.623, 10.642, 12.222], [1.416, 7.771, 12.196], [4.087, 4.052, 12.551], [7.708, 6.658, 11.569], [10.273, 2.045, 13.644], [9.252, 5.818, 6.548], [8.962, 2.128, 7.034], [5.141, 6.96, 11.545], [7.493, 3.192, 16.143], [9.746, 4.379, 5.905], [3.961, 7.389, 9.262], [6.796, 8.162, 7.81], [7.65, 5.815, 6.954], [4.055, 0.388, 8.389], [0.745, 3.134, 7.811], [3.038, 10.492, 11.055], [5.702, 7.529, 22.014], [9.245, 5.011, 19.82], [5.521, 0.68, 16.775], [9.281, 6.477, 18.401], [5.701, 3.645, 23.488], [7.362, 9.376, 19.25], [3.952, 4.941, 23.118], [1.95, 1.306, 17.878], [2.202, 3.645, 23.49], [7.453, 10.192, 23.115], [0.452, 1.162, 21.729], [7.452, 3.691, 21.533], [0.472, 7.823, 17.955], [5.704, 8.897, 23.485], [5.702, 0.837, 23.54], [8.043, 8.321, 17.686], [3.95, 3.69, 21.533], [2.046, 6.533, 18.261], [3.952, 10.191, 23.115], [9.142, 2.53, 19.916], [7.45, 4.941, 23.118], [0.502, 3.914, 19.444], [7.455, 10.972, 17.817], [0.398, 5.313, 17.964], [3.952, 1.163, 21.726], [2.386, 4.932, 19.437], [9.2, 7.527, 22.016], [0.455, 8.942, 21.529], [2.343, 10.199, 19.098], [8.88, 6.375, 16.321], [0.452, 10.189, 23.116], [2.177, 2.438, 19.819], [3.953, 6.414, 21.728], [3.919, 1.957, 17.846], [7.376, 5.77, 18.37], [2.202, 7.527, 22.013], [0.387, 2.6, 17.928], [3.167, 6.635, 13.365], [3.806, 7.616, 18.014], [9.202, 8.896, 23.486], [9.202, 0.838, 23.544], [7.372, 4.054, 19.513], [5.359, 10.045, 18.577], [6.13, 2.399, 16.088], [0.453, 3.689, 21.536], [9.179, 1.35, 18.307], [10.874, 9.215, 19.386], [4.035, 3.444, 19.308], [10.711, 10.592, 17.864], [5.703, 2.278, 22.015], [3.953, 8.94, 21.531], [2.202, 6.087, 23.541], [5.702, 6.087, 23.542], [5.474, 6.415, 18.116], [2.202, 2.277, 22.017], [9.203, 3.646, 23.49], [5.429, 4.942, 19.516], [3.977, 10.781, 15.567], [9.198, 6.087, 23.544], [7.45, 6.413, 21.728], [2.12, 7.784, 19.932], [7.456, 8.942, 21.53], [2.202, 8.896, 23.484], [7.454, 1.165, 21.727], [2.203, 0.836, 23.543], [3.909, 8.995, 19.45], [0.451, 4.941, 23.119], [9.087, 10.356, 19.718], [5.803, 2.531, 19.887], [9.221, 7.848, 19.909], [9.204, 2.278, 22.018], [0.45, 6.413, 21.73], [8.763, 2.452, 15.391], [2.425, 6.129, 16.208], [2.721, 1.055, 13.62], [0.653, 3.225, 11.699], [2.876, 9.081, 13.271], [7.997, 3.234, 17.684], [7.314, 5.204, 14.202], [3.149, 4.983, 16.349], [4.11, 4.904, 17.328], [2.532, 7.814, 12.986], [8.198, 8.291, 14.908], [9.957, 2.711, 14.814], [1.623, 3.9, 14.862], [0.375, 3.588, 15.303], [10.86, 6.482, 15.448], [5.79, 7.815, 19.761], [7.128, 4.564, 15.356], [2.86, 0.827, 15.057]]}, "run_times": ["melt and quench of 2 cells with the learned potential PET-MAD, 64 runs (162 atoms): 2,825 to 5,617 s each on 4 vCPUs (AMD EPYC, Intel Xeon).", "r²SCAN relaxation, 127 runs (162 atoms): 125 to 1,172 s each on 16 vCPUs (AMD EPYC, Intel Xeon).", "HSE06 single point, 4 runs (162 atoms): 470 to 717 s each on 16 vCPUs (AMD EPYC, Intel Xeon)."]}